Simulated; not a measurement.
{"formula": "Mg2AuAlSe4", "space_group": "I-42m", "property": "surface energy and band edges", "of": {"face": "(1 0 1)", "terminations": ["half a plane of Au, with Se at 0.77 Å beneath it as cut", "half a plane of Au, with Se at 0.77 Å beneath it as cut"]}, "method": {"name": "r²SCAN+rVV10 on a slab", "program": "dft"}, "notes": ["The cut leaves half of one plane on each side, and a face that ends in a whole plane can have very different values.", "The cut breaks 5.3 Au–Se (2.63 Å) and 5.3 Mg–Se (2.56 Å) bonds per nm², for the two new faces together.", "The slab's two sides end in the same planes, but their atoms may lie differently, so its energy and stress are their means, and any pair of numbers has one for each.", "The slab is bare and stoichiometric. A learned potential (PET-OMat) chose its cut and starting positions, from which r²SCAN+rVV10 relaxed it, with its middle held.", "The values leave out spin–orbit coupling.", "The remaining notes are on the crystal's structure and ground state.", "The gap in r²SCAN+rVV10 is typically 20 to 30% too narrow, by our tests."], "caution": "Some of these results are doubtful; see the notes after them.", "values": {"mean_surface_energy_J_per_m2": null, "ionisation_energy_eV": null, "electron_affinity_eV": null}, "structure": {"cell": {"a": 5.92, "c": 11.374}, "sites": [["Mg", "4d", 0, 0.5, 0.25], ["Au", "2a", 0, 0, 0], ["Al", "2b", 0, 0, 0.5], ["Se", "8i", 0.2324, 0.2324, 0.3783]], "relaxed_in": "r²SCAN+rVV10", "starting_structure": "a calculated one from the Alexandria database", "slab": {"atoms": 64, "thickness_A": 21.0, "surface_cell": {"a": 7.06, "b": 10.95, "gamma": 101.0}}}, "ground_state": {"method": "r²SCAN+rVV10", "program": "dft", "energy_above_hull_meV_per_atom": 74, "magnetic_order": "none"}, "notes_on_the_results": {"notes": ["More than 3.5 Å below the face, neighbouring atoms move 0.6 Å against each other as the slab relaxes, so it may no longer be a piece of this crystal. So its figures are unreliable, and none is given as a value."], "on_the_method": {"known_error": "None applies, since it gives no value."}}, "run_times": {"this_property": ["The learned potential PET-OMat, first guess at the structure, which DFT may not use (8 atoms): 9 s on 4 vCPUs (AMD EPYC).", "The learned potential PET-OMat, screening and relaxations of candidate slabs, 3 runs (at most 128 atoms): from 43 s (1 face) to 7.6 min (13 faces) on 16 vCPUs, summing to 9.5 min.", "r²SCAN+rVV10 single point, 8 runs (cell with vacuum): from 19 s (40 atoms, 9 k-points) to 59 s (48 atoms, 8 k-points) on 16 vCPUs, summing to 4.5 min.", "r²SCAN+rVV10 single point, 7 runs: from 12 s (8 atoms, 54 k-points) to 54 s (24 atoms, 16 k-points, cell with vacuum) on 4 vCPUs (Intel Xeon), summing to 3.8 min.", "r²SCAN+rVV10 relaxation in a fixed cell, 8 runs (cell with vacuum): from 15 s (32 atoms, 9 k-points, 5 steps) to 93 s (64 atoms, 6 k-points, 9 steps) on 16 vCPUs, summing to 6.5 min.", "r²SCAN+rVV10 single point with band energies, 4 runs (cell with vacuum): from 64 s (40 atoms, 9 k-points, bands at 13 k-points) to 1.7 min (64 atoms, 8 k-points, bands at 18 k-points) on 16 vCPUs, summing to 5.6 min.", "r²SCAN+rVV10 single point with band energies, 2 runs (8 atoms, bands at 1 k-point): 10 s (32 k-points) and 11 s (75 k-points) on 4 vCPUs (Intel Xeon).", "HSE06 single point with band energies (8 atoms, 75 k-points, bands at 1 k-point): 17 s on 16 vCPUs (Intel Xeon).", "HSE06 single point (24 atoms, 9 k-points, cell with vacuum): 74 s on 16 vCPUs (Intel Xeon).", "Together these used 7.7 vCPU-hours.", "These runs were for 4 cuts of its faces together."]}}